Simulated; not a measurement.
{"formula": "TiGeTe6", "space_group": "C2/m", "property": "point defect", "of": {"defect": "Te vacancy", "site": ["Te", "4i", 0.3456, 0, 0.9812]}, "method": {"name": "r²SCAN+rVV10 supercell at one k-point, searched from several starting structures in PBEsol, corrected for its size, and set against HSE06's band edges", "program": "VASP 6.6.1, with our DFT code for the band edges and the permittivity, and pydefect 0.10.1 for the correction", "known_error": "Seven anion vacancies' levels were 0.6 eV from measured ones on average; formation energies were 0.5 eV off for Schottky and Frenkel pairs, nearly all in halides, and a like calculation of neutral oxygen vacancies was 0.8 eV off."}, "notes": ["Only the nearest neighbours are listed, so longer bonds may be left out."], "caution": "Some of these results are doubtful; see the notes after them.", "values": {"host_band_gap_eV": 0.56, "stable_charges": null, "transition_levels": [{"charges": "-1/-2", "above_valence_band_eV": null, "below_conduction_band_eV": null}], "formation_energy_with_fermi_level_at_valence_band_top_eV": {"-1": null, "-2": 1.35}, "formation_energy_with_fermi_level_in_mid_gap_eV": null, "growth_for_these_energies": {"favours_the_defect": "most", "chemical_potentials_from_elements_at_0_K_eV": {"Te": -0.04}, "in_equilibrium_with": ["solid GeTe from Alexandria", "solid TiTe₂ from the Materials Project"]}, "opposite_growth": {"chemical_potentials_from_elements_at_0_K_eV": {"Te": 0.0}, "in_equilibrium_with": ["elemental Te"], "adds_to_formation_energy_eV": 0.04}}, "structure": {"cell": {"a": 14.289, "b": 3.916, "c": 17.631, "beta": 104.96}, "sites": [["Ti", "4i", 0.2357, 0, 0.2598], ["Ge", "4i", 0.2203, 0, 0.4066], ["Te", "4i", 0.0893, 0, 0.1163], ["Te", "4i", 0.1281, 0, 0.6545], ["Te", "4i", 0.1831, 0, 0.8202], ["Te", "4i", 0.3456, 0, 0.9812], ["Te", "4i", 0.3746, 0, 0.5361], ["Te", "4i", 0.4149, 0, 0.7459]], "relaxed_in": "r²SCAN+rVV10", "starting_structure": "a calculated one from the Materials Project"}, "ground_state": {"method": "r²SCAN+rVV10", "program": "our DFT code", "energy_above_hull_meV_per_atom": 0, "magnetic_order": "none"}, "notes_on_the_results": {"notes": ["Charges from +2 to −2 were calculated, in a supercell of 80 atoms whose images lie 12.1 Å apart. There, at one mean-value k-point, away from Γ, VASP relaxed 19 defect structures with PBEsol, and then, with r²SCAN+rVV10, the best at each charge that the defect held. A relaxation stops, often at its first step in the second functional, once it is predicted to gain under 4 meV more in the first or 8 meV in the second, and that gain is counted. One that runs out of steps may have up to 50 meV left. The size correction (after Kumagai and Oba) uses a static permittivity of 9 to 66 by axis, from our DFT code's perturbation theory with r²SCAN. That functional gives this crystal a direct gap of only 0.53 eV, so the permittivity is a rough one, from a coarse k-mesh that avoids the points of high symmetry. Of three sites it is on the one that is lowest at a charge of 0, by 0.15 and 1.17 eV in PBEsol. Its other charges were started only there, and on another site its levels may differ. Of the six sites that Te has, only three were calculated.", "Aligned by the mean electrostatic potential, HSE06's valence-band top lies 0.06 eV below r²SCAN+rVV10's, and its conduction-band bottom 0.12 eV above r²SCAN+rVV10's, whose gap is 0.38 eV with the supercell's settings. These values leave out spin–orbit coupling, which narrows the ground state's gap by 0.05 eV. Unless it is said below, a deep level stays put while those edges move, so its depth changes by that edge's shift.", "The level (−1/−2) isn't settled: at a charge of −1, its hole might trap itself in so polar a crystal, and no distortion that would trap it was calculated. Whatever that state's energy, the charges 0 and −2 cross 0.36 eV above the valence-band top and 0.20 eV below the conduction-band bottom.", "At a charge of 0, its 3 nearest Te (at first 2.91 to 3.17 Å away) move by up to 0.2 Å outwards and 0.3 Å inwards, and two Te have formed a bond of 3.27 Å. At a charge of −2, one Te atom nearby moves 1.3 Å, to lie between two empty sites, and then has 3 Te at 2.99 to 3.09 Å and 1 Ti at 3.22 Å.", "These further numbers aren't settled. States at a charge of +2 and +1 aren't counted, since a carrier is too loosely held for this method to be trusted on its energy. A state at a charge of −1 isn't counted, since a carrier might trap itself more deeply. If they are counted, then by r²SCAN+rVV10's own states, at +2, +1, 0, −1 and −2, (+2/+1) lies 0.04 eV above the valence-band top, (+1/0) lies 0.04 eV above the valence-band top, (0/−1) lies 0.21 eV below the conduction-band bottom and (−1/−2) lies 0.20 eV below the conduction-band bottom. A carrier in a wide orbital is counted from its band edge there, and moves with it from r²SCAN to HSE06. The energy of so spread a hole depends on the cell. At its one k-point, the perfect crystal's highest filled level lies 0.04 eV below the valence-band top.", "A separate search, for the crystal's doping limits, found this defect lower, with a formation energy at the valence-band top of 0.43 eV at a charge of +2, though perhaps on another site. So a stable charge or a level may be missing or wrong here. Whether a charge more positive than −1 is stable isn't known, since that turns on an energy that this method can't give.", "These numbers aren't settled, and are only for information. The charges that came out stable are 0 and −2. With the Fermi level at the valence-band top, the formation energy came out at 0.64 eV at a charge of 0 and 1.31 eV or less at −1. A bound isn't a run's energy, but that of the next charge with a weakly bound carrier added. Counted from the valence-band top, the runs put the level (0/−2) at 0.36 eV. In mid-gap the formation energy came out at 0.64 eV.", "The remaining notes are on the crystal's structure and ground state.", "In r²SCAN+rVV10, a gap as narrow as this crystal's is often half the real one, or less."]}, "run_times": {"this_property": ["Our DFT code, r²SCAN single point (16 atoms, 24 k-points): 12 s on 4 vCPUs (AMD EPYC).", "Our DFT code, r²SCAN single point (16 atoms, 90 k-points): 7 s on 16 vCPUs (AMD EPYC).", "Our DFT code, r²SCAN single point with band energies, 4 runs (16 atoms, 60 k-points): from 11 s (bands at 11 k-points) to 37 s (bands at 88 k-points) on 16 vCPUs (AMD EPYC), summing to 91 s.", "Our DFT code, HSE06 single point with band energies (16 atoms, 40 k-points, bands at 9 k-points): 6.9 min on 32 vCPUs (AMD EPYC).", "Our DFT code, HSE06 single point (16 atoms, 40 k-points): 4.3 min on 32 vCPUs (AMD EPYC).", "Our DFT code, r²SCAN single point with band energies (16 atoms, 48 k-points, bands at 4 k-points): 25 s on 4 vCPUs (AMD EPYC).", "Our DFT code, r²SCAN DFPT permittivity and Born charges with their ground state (16 atoms, 24 k-points): 7.0 min on 16 vCPUs (AMD EPYC).", "Our DFT code, r²SCAN DFPT Γ-point phonons with their ground state (16 atoms, 24 k-points): 36 min on 16 vCPUs (AMD EPYC).", "pydefect, finite-size charge corrections, 16 runs: 2 to 5 s each on 4 vCPUs, summing to 55 s.", "Its runs, timed or not, include those on the perfect crystal, and any on an element, but not those behind its hull of competing phases."]}}